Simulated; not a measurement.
{"formula": "Co2VTe6", "space_group": "C2/m", "property": "relaxed structure and formation energy", "method": {"name": "r²SCAN+rVV10", "program": "dft", "known_error": "On layered crystals in our tests, it missed measured formation enthalpies by 0.08 eV per atom and volumes by 1.9% on average. Its competing phases and elements may have used any of our builds. Put on one zero, their energies agreed within 0.13 meV per atom in nine of ten, but about one magnetic run in fifty ended in another state."}, "notes": ["A learned potential took the relaxation's first steps, and DFT finished it. No distortion of lower symmetry was looked for, except any that an order of spins or orbitals brings, so the crystal may be unstable against one.", "The values with spin–orbit coupling rest on a further run, with no atom moved and the spins started along c. All the others leave it out.", "The hull is built from a list of measured and predicted phases of these elements, in the same method. Most of those were relaxed by a learned potential and then loosely by DFT, which in a few left the potential's cell as it was.", "In our tests the cohesive energies of 22 transition metals missed by 0.4 eV per atom on average, and a compound carries its elements' errors in proportion.", "The states at the Fermi level are averaged over about 0.1 eV.", "A label such as Te1 counts that element's sites, in the structure's order.", "The formation energy is relative to ferromagnetic fcc Co (lower in r²SCAN+rVV10 than its usual form), bcc V and trigonal Te.", "Our list of phases has no other structure of this formula, so none was compared.", "r²SCAN+rVV10 can give a metal moments that are too large, or that the real one lacks, and can choose the wrong order."], "caution": "Some of these results are doubtful; see the notes after them.", "structure": {"cell": {"a": 13.098, "b": 3.672, "c": 10.397, "beta": 118.87}, "sites": [["Co", "4i", 0.3435, 0, 0.6812], ["V", "2a", 0, 0, 0], ["Te", "4i", 0.0048, 0, 0.2606], ["Te", "4i", 0.3099, 0, 0.4179], ["Te", "4i", 0.3286, 0, 0.9156]], "relaxed_in": "r²SCAN+rVV10", "before_relaxation": {"source": "a calculated one from the Alexandria database", "space_group": "C2/m", "cell": {"a": 14.141, "b": 3.647, "c": 10.672, "beta": 122.45}, "sites": [["Co", "4i", 0.3463, 0, 0.688], ["V", "2a", 0, 0, 0], ["Te", "4i", 0.009, 0, 0.2573], ["Te", "4i", 0.3036, 0, 0.4201], ["Te", "4i", 0.335, 0, 0.9178]]}}, "values": {"formation_energy_eV_per_atom": -0.228, "energy_above_hull_meV_per_atom": 82, "cohesive_energy_eV_per_atom": 3.55, "band_gap_eV": 0.0, "states_at_fermi_level_per_eV_per_atom": 0.37, "unenhanced_sommerfeld_coefficient_mJ_per_K2_per_mol_of_atoms": 0.88, "density_g_per_cm3": 7.09, "volume_Å3_per_atom": 24.33, "magnetic_order": "antiferromagnetic", "kind_of_order_is_decided_in_this_method": true, "net_moment_μB_per_formula_unit": 0.0, "formation_energy_with_spin_orbit_eV_per_atom": -0.225, "band_gap_with_spin_orbit_eV": 0.0, "states_at_fermi_level_with_spin_orbit_per_eV_per_atom": 0.39, "dimensions_of_bonding": 2, "is_polar": false, "nearest_neighbours_Å": {"Co–Te": 2.54, "V–Te": 2.68}, "neighbours": {"Co": "6 Te (3 at 2.54 and 3 at 2.55 Å) [CoTe₆ octahedron, angles 83 to 101°]", "V": "6 Te (2 at 2.68 and 4 at 2.70 Å) [VTe₆ octahedron, angles 86 to 94°]", "Te1": "2 Co at 2.55 Å and 1 V at 2.68 Å", "Te2": "3 Co (2 at 2.54 and 1 at 2.55 Å)", "Te3": "1 Co at 2.54 Å and 2 V at 2.70 Å"}, "shortest_distances_of_other_pairs_Å": {"Co–V": 3.46, "Co–Co": 3.67, "V–V": 3.67}, "lowest_mixture_of_other_formulas": [{"formula": "CoTe2", "space_group": "Pnnm", "share_of_atoms": 0.667, "formation_energy_eV_per_atom": -0.192, "structure_is_from": "the Materials Project"}, {"formula": "VTe2", "space_group": "Pa-3", "share_of_atoms": 0.333, "formation_energy_eV_per_atom": -0.547, "structure_is_by_analogy": true}], "energy_above_that_mixture_meV_per_atom": 82}, "notes_on_the_results": {"notes": ["Through its 6 Te, Co shares edges with 4 Co and 2 V. Through its 6 Te, V shares edges with 4 Co and 2 V.", "The strongest bonds, judged by their lengths, form layers, and the shortest contact between those is Te–Te at 3.77 Å.", "In its magnetic order, a distortion strains the crystal by up to 1.2% and shifts atoms by up to 0.05 Å, which is averaged out in the structure that is given."]}, "run_times": {"relaxation_and_ground_state": ["The learned potential PET-OMat, first guess at the structure, which DFT may not use (9 atoms): 11 s on 4 vCPUs (AMD EPYC).", "r²SCAN+rVV10 single point (9 atoms, 54 k-points, spin-polarised): 26 s on 4 vCPUs (AMD EPYC).", "r²SCAN+rVV10 single point, 31 runs (light settings): from 8 s (9 atoms, 225 k-points) to 1.8 min (36 atoms, 72 k-points, spin-polarised) on 16 vCPUs, summing to 12 min.", "r²SCAN+rVV10 relaxation, 7 runs (spin-polarised): from 20 s (9 atoms, 180 k-points, 2 steps) to 2.9 min (18 atoms, 80 k-points, 12 steps) on 16 vCPUs (AMD EPYC), summing to 10 min.", "r²SCAN+rVV10 single point, 2 runs (9 atoms, 200 k-points, spin-polarised, light settings): 46 to 65 s each on 16 vCPUs (AMD EPYC).", "r²SCAN+rVV10 single point with band energies (18 atoms, 216 k-points, bands at 274 k-points, spin-polarised): 2.6 min on 16 vCPUs (AMD EPYC).", "r²SCAN+rVV10 single point with density of states (18 atoms, 48 k-points, 384-point k-mesh for the density of states, spin-polarised): 59 s on 16 vCPUs (AMD EPYC).", "r²SCAN+rVV10+SOC single point with density of states (18 atoms, 48 k-points, 384-point k-mesh for the density of states): 4.1 min on 16 vCPUs (AMD EPYC).", "Together these used 8.5 vCPU-hours."]}}